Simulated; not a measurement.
{"formula": "CsCeF5", "space_group": "Immm", "property": "Bader charges", "method": {"name": "r²SCAN, with Bader's analysis of the density", "program": "our DFT code", "known_error": "In our tests on over 100 crystals, our DFT code's and VASP's mean charges of an element differed by 0.01 e in the median, and by about 0.3 e at most, in perchlorates, where our DFT code's match a calculation with all the electrons."}, "notes": ["Sites are numbered by element in the order of the structure's list, and are given only where an element's atoms differ by 0.05 e or more.", "A Bader charge is not an oxidation state: in a salt it's usually smaller, and in an alloy it also counts how the atoms share the space.", "Our own script averages the atoms' charges, and gives any maximum of the density on a bond between two like atoms of a non-metal or metalloid to those atoms.", "The remaining notes are on the crystal's structure and ground state.", "The gap of a halide in r²SCAN is typically 25 to 35% too narrow, by our tests."], "values": {"mean_charges_e": {"Cs": 0.95, "Ce": 2.64, "F": -0.72}, "charges_of_unlike_sites_e": {"F1": -0.75, "F2": -0.72, "F3": -0.69}, "mean_basin_volumes_Å3": {"Cs": 37.6, "Ce": 16.1, "F": 18.5}}, "structure": {"cell": {"a": 4.584, "b": 8.248, "c": 10.1}, "sites": [["Cs", "2a", 0, 0, 0], ["Ce", "2c", 0.5, 0.5, 0], ["F", "2d", 0.5, 0, 0.5], ["F", "4h", 0, 0.259, 0.5], ["F", "4i", 0, 0, 0.2922]], "relaxed_in": "r²SCAN", "starting_structure": "a calculated one from the Alexandria database"}, "ground_state": {"method": "r²SCAN", "program": "our DFT code", "energy_above_hull_meV_per_atom": 94, "magnetic_order": "none"}, "notes_on_the_results": {"notes": ["The basins leave out 23% of the cell, where the density is under 0.001 electrons per bohr³.", "The remaining notes are on the crystal's structure and ground state.", "The crystal lies 94 meV per atom above another structure of this formula, a measured one (COD 2239415) in space group P2_1/c."]}, "run_times": {"this_property": ["Our DFT code, r²SCAN single point with Bader charges (7 atoms, 256 k-points): 15 s on 4 vCPUs (AMD EPYC)."]}}